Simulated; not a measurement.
{"formula": "Rb2Pd3S4", "space_group": "Fmmm", "property": "infrared spectrum", "method": {"name": "r²SCAN, from the harmonic vibrations at Γ and the Born charges", "program": "dft", "known_error": "In our tests of r²SCAN on 200 measured infrared and Raman lines of 41 crystals, half of the frequencies were within 1.6% and nine in ten within 7%, soft ones worst, but no intensity was compared with a measurement."}, "notes": ["Only a few kinds of bond are examined in naming a mode's motion, so it may also stretch others.", "The lines are at their harmonic, transverse frequencies. Stability away from Γ wasn't calculated. Intensities are areas, averaged over directions and for a mole of the formula as it's written. A relative one has the largest as 100, and is null where symmetry forbids the line. Brackets give the direction of the field that is absorbed. Only the main shares of the kinetic energy are given.", "The remaining notes are on the crystal's structure and ground state.", "The gap in r²SCAN is typically 20 to 30% too narrow, by our tests."], "caution": "Some of these results are doubtful; see the notes after them.", "values": {"infrared_active_lines": 13, "strongest_line_cm-1": 293, "its_intensity_km_per_mol": 164, "total_intensity_km_per_mol": 638, "highest_polar_longitudinal_frequency_cm-1": 313, "lines": [{"frequency_cm-1": 53, "symmetry": "B3g", "relative_intensity": null, "raman_active": true, "kinetic_energy": "Rb 100%"}, {"frequency_cm-1": 59, "symmetry": "B3u (∥ a)", "relative_intensity": 33, "raman_active": false, "kinetic_energy": "Rb 72%, Pd 20%"}, {"frequency_cm-1": 64, "symmetry": "B1u (∥ c)", "relative_intensity": 35, "raman_active": false, "kinetic_energy": "Rb 72%, Pd 20%"}, {"frequency_cm-1": 68, "symmetry": "B2g", "relative_intensity": null, "raman_active": true, "kinetic_energy": "Rb 100%"}, {"frequency_cm-1": 70, "symmetry": "B2u (∥ b)", "relative_intensity": 42, "raman_active": false, "kinetic_energy": "Rb 72%, Pd 20%"}, {"frequency_cm-1": 75, "symmetry": "Ag", "relative_intensity": null, "raman_active": true, "kinetic_energy": "Rb 100%"}, {"frequency_cm-1": 89, "symmetry": "B3u (∥ a)", "relative_intensity": 0, "raman_active": false, "kinetic_energy": "Pd 100%"}, {"frequency_cm-1": 126, "symmetry": "B1u (∥ c)", "relative_intensity": 0, "raman_active": false, "kinetic_energy": "Pd 67%, S 32%"}, {"frequency_cm-1": 129, "symmetry": "Au", "relative_intensity": null, "raman_active": false, "kinetic_energy": "Pd 70%, S 30%"}, {"frequency_cm-1": 148, "symmetry": "B3u (∥ a)", "relative_intensity": 0, "raman_active": false, "kinetic_energy": "Pd 86%"}, {"frequency_cm-1": 148, "symmetry": "B2u (∥ b)", "relative_intensity": 0, "raman_active": false, "kinetic_energy": "Pd 86%"}, {"frequency_cm-1": 194, "symmetry": "B2u (∥ b)", "relative_intensity": 0, "raman_active": false, "kinetic_energy": "Pd 62%, S 38%"}, {"frequency_cm-1": 237, "symmetry": "B2g", "relative_intensity": null, "raman_active": true, "kinetic_energy": "S 100%", "motion": "stretches Pd–S"}, {"frequency_cm-1": 240, "symmetry": "B3g", "relative_intensity": null, "raman_active": true, "kinetic_energy": "S 100%", "motion": "stretches Pd–S"}, {"frequency_cm-1": 251, "symmetry": "Au", "relative_intensity": null, "raman_active": false, "kinetic_energy": "S 70%, Pd 30%", "motion": "stretches Pd–S"}, {"frequency_cm-1": 255, "symmetry": "B1u (∥ c)", "relative_intensity": 0, "raman_active": false, "kinetic_energy": "S 67%, Pd 33%", "motion": "stretches Pd–S"}, {"frequency_cm-1": 273, "symmetry": "B1g", "relative_intensity": null, "raman_active": true, "kinetic_energy": "S 100%", "motion": "stretches Pd–S"}, {"frequency_cm-1": 278, "symmetry": "Ag", "relative_intensity": null, "raman_active": true, "kinetic_energy": "S 100%", "motion": "stretches Pd–S"}, {"frequency_cm-1": 283, "symmetry": "B3g", "relative_intensity": null, "raman_active": true, "kinetic_energy": "S 100%", "motion": "stretches Pd–S"}, {"frequency_cm-1": 287, "symmetry": "B1u (∥ c)", "relative_intensity": 80, "raman_active": false, "kinetic_energy": "S 71%, Pd 29%", "motion": "stretches Pd–S"}, {"frequency_cm-1": 293, "symmetry": "B2u (∥ b)", "relative_intensity": 100, "raman_active": false, "kinetic_energy": "S 58%, Pd 42%", "motion": "stretches Pd–S"}, {"frequency_cm-1": 293, "symmetry": "B3u (∥ a)", "relative_intensity": 95, "raman_active": false, "kinetic_energy": "S 57%, Pd 43%", "motion": "stretches Pd–S"}, {"frequency_cm-1": 313, "symmetry": "B2u (∥ b)", "relative_intensity": 0, "raman_active": false, "kinetic_energy": "S 61%, Pd 39%", "motion": "stretches Pd–S"}, {"frequency_cm-1": 356, "symmetry": "Ag", "relative_intensity": null, "raman_active": true, "kinetic_energy": "S 100%", "motion": "stretches Pd–S"}]}, "structure": {"cell": {"a": 6.27, "b": 10.602, "c": 13.542}, "sites": [["Rb", "8i", 0, 0, 0.3412], ["Pd", "4a", 0, 0, 0], ["Pd", "8e", 0.25, 0.25, 0], ["S", "16m", 0, 0.168, 0.1135]], "relaxed_in": "r²SCAN", "starting_structure": "a calculated one from the Materials Project"}, "ground_state": {"method": "r²SCAN", "program": "dft", "energy_above_hull_meV_per_atom": 0, "magnetic_order": "none"}, "notes_on_the_results": {"notes": ["By symmetry, the optical modes are 3Ag + B1g + 2B2g + 3B3g, seen in Raman spectra alone; 4B1u + 5B2u + 4B3u, seen in infrared spectra alone; and 2Au, seen in neither.", "The second strongest line, at 293 cm⁻¹, is 95% as strong as the strongest, so a small error could make them change places.", "The Born charges, as means over directions and each element's atoms, are 1.41 for Rb, 0.51 for Pd and −1.09 for S. A line's dipole needn't follow from the mean Born charges, since their principal values run from −0.42 to 1.44 for Pd."]}, "run_times": {"this_property": ["r²SCAN DFPT Γ-point phonons, permittivity and Born charges with their ground state (9 atoms, 5×5×5 k-mesh, further k-points of its own for the field's response): 37 s on 16 vCPUs (AMD EPYC)."]}}